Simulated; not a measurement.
{"formula": "Sr2Ir2Zn3Ga", "space_group": "Cm", "property": "Mössbauer parameters", "of": {"nucleus": "193Ir"}, "method": {"name": "r²SCAN", "program": "dft", "known_error": "These runs use's own PAW data, which differ from the ground state's."}, "notes": ["Spin–orbit coupling is left out, which can move the gradients at and beside Ir. In our tests it moved some heavy elements' by next to nothing, and Bi's in Bi₂Se₃ by over half."], "structure": {"cell": {"a": 11.183, "b": 4.155, "c": 7.326, "beta": 90.46}, "sites": [["Sr", "2a", 0, 0, 0], ["Sr", "2a", 0.1105, 0, 0.5042], ["Ir", "2a", 0.2741, 0, 0.9934], ["Ir", "2a", 0.8326, 0, 0.5073], ["Zn", "2a", 0.376, 0, 0.3127], ["Zn", "2a", 0.3883, 0, 0.6875], ["Zn", "2a", 0.735, 0, 0.1929], ["Ga", "2a", 0.7267, 0, 0.8122]], "relaxed_in": "r²SCAN", "starting_structure": "a calculated one from the Open Quantum Materials Database"}, "values": {"sites": {"Ir1": {"isomer_shift_mm_per_s": 0.9, "quadrupole_splitting_mm_per_s": 1.2, "Vzz_1e21_V_per_m2": 7.63, "asymmetry": 0.34, "Vzz_axis": "at 83° to its shortest bond (to Ga)"}, "Ir2": {"isomer_shift_mm_per_s": 0.93, "quadrupole_splitting_mm_per_s": -0.96, "Vzz_1e21_V_per_m2": -6.01, "asymmetry": 0.47, "Vzz_axis": "at 21° to its shortest bond (to Zn)"}}, "mean_isomer_shift_mm_per_s": 0.91}, "ground_state": {"method": "r²SCAN", "program": "dft", "energy_above_hull_meV_per_atom": 44, "magnetic_order": "none"}, "notes_on_the_results": {"notes": ["The parameters are for atoms at rest. Velocities are for the γ ray of 73 keV. The splitting has the sign of eQVzz, for the ground level's tabulated quadrupole moment Q of +751 mb (Stone, IAEA, INDC(NDS)-0833, 2021). A site's number counts its element's sites in the structure's order.", "By Löwdin's projections in the DFT code, Ir1's d orbitals hold 8.43 electrons, and dxy + dx²−y² − (dxz + dyz)/2 − dz² is −0.11, with z along the axis of Vzz; Ir2's d orbitals hold 8.50 electrons, and dxy + dx²−y² − (dxz + dyz)/2 − dz² is +0.08, with z along the axis of Vzz. These counts move charge from anions to cations, so they compare only between sites with like neighbours, and to about 0.03 electron. A positive imbalance makes Vzz more positive, but uneven p orbitals, which aren't counted, often outweigh it.", "The isomer shift is against Ir metal, from the density at the nucleus by a straight line that is fitted to the measured shifts of 7 sites. So few sites make the known error itself unsure, and five of them are complex ions, which we calculated in salts of our own choice."]}, "run_times": {"this_property": ["r²SCAN single point with electric field gradients (8 atoms, 2,400 k-points): 3.2 min on 16 vCPUs (Intel Xeon).", "r²SCAN single point with electric field gradients on a coarser k-mesh as a check (8 atoms, 1,080 k-points): 92 s on 4 vCPUs (Intel Xeon).", "r²SCAN single point (8 atoms, 540 k-points): 20 s on 16 vCPUs (AMD EPYC).", "Together these used 62 vCPU-minutes."]}}